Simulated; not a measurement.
{"formula": "TlHBr", "space_group": "Immm", "property": "Bader charges", "method": {"name": "r²SCAN+rVV10, with Bader's analysis of the density", "program": "our DFT code", "known_error": "In our tests on over 100 crystals, our DFT code's and VASP's mean charges of an element differed by 0.01 e in the median, and by about 0.3 e at most, in perchlorates, where our DFT code's match a calculation with all the electrons."}, "notes": ["A Bader charge is not an oxidation state: in a salt it's usually smaller, and in an alloy it also counts how the atoms share the space.", "Our own script averages the atoms' charges, and gives any maximum of the density on a bond between two like atoms of a non-metal or metalloid to those atoms.", "The values leave out spin–orbit coupling.", "The remaining notes are on the crystal's structure and ground state.", "Without spin–orbit coupling, the gap in r²SCAN+rVV10 of a halide of Tl or Pb is typically about 10% too narrow.", "With spin–orbit coupling a gap in r²SCAN+rVV10 is usually too narrow, so it needn't be nearer the real one than the gap without."], "structure": {"cell": {"a": 4.522, "b": 4.714, "c": 15.287}, "sites": [["Tl", "4i", 0, 0, 0.3631], ["H", "4e", 0.4172, 0, 0], ["Br", "4i", 0, 0, 0.1625]], "relaxed_in": "r²SCAN+rVV10", "starting_structure": "a calculated one from the Alexandria database"}, "values": {"mean_charges_e": {"Tl": 0.67, "H": -0.01, "Br": -0.66}, "mean_basin_volumes_Å3": {"Tl": 32.9, "H": 8.0, "Br": 38.1}}, "ground_state": {"method": "r²SCAN+rVV10", "program": "our DFT code", "energy_above_hull_meV_per_atom": 51, "magnetic_order": "none"}, "notes_on_the_results": {"notes": ["The basins leave out 3% of the cell, where the density is under 0.001 electrons per bohr³."]}, "run_times": {"this_property": ["Our DFT code, r²SCAN+rVV10 single point with Bader charges (6 atoms, 240 k-points): 17 s on 4 vCPUs (Intel Xeon)."]}}